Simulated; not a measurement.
{"formula": "PbSn3Te4", "space_group": "Pm-3m", "property": "vacancy", "of": {"defect": "Pb vacancy", "charge": 0}, "method": {"name": "r²SCAN+rVV10 supercell, relaxed in a fixed cell", "program": "dft", "known_error": "In 25 pure metals the vacancy's energy was 0.3 eV from the measured one on average and up to 1.1 eV off, and five vacancies other than O's in compounds with a gap were 0.2 to 1.1 eV too low; no alloy or metallic compound was checked, and of magnetic compounds only two oxides, whose O vacancies were 0.3 and 0.9 eV too high."}, "notes": ["Only the neutral defect was calculated, though in a crystal with a gap a charged one may cost less.", "The values leave out spin–orbit coupling.", "The remaining notes are on the crystal's structure and ground state.", "Without spin–orbit coupling, the gap in r²SCAN+rVV10 of a compound of Pb, Bi or Po can be far wider than the real one, as it is in PbTe and Bi₂Te₃."], "structure": {"cell": {"a": 6.375}, "sites": [["Pb", "1a", 0, 0, 0], ["Sn", "3c", 0, 0.5, 0.5], ["Te", "1b", 0.5, 0.5, 0.5], ["Te", "3d", 0.5, 0, 0]], "relaxed_in": "r²SCAN+rVV10", "starting_structure": "an ordered model of a disordered alloy, made by putting other elements into a structure from the Materials Project or the Crystallography Open Database and relaxing it with the learned potential PET-OMat"}, "values": {"formation_energy_with_its_atom_put_in_its_element_eV": null, "element_as": null, "change_of_net_moment_muB": null}, "ground_state": {"method": "r²SCAN+rVV10", "program": "dft", "energy_above_hull_meV_per_atom": 5, "magnetic_order": "none"}, "notes_on_the_results": {"notes": ["Its energy isn't settled. The electrons or holes that it frees crowd the bands of so small a supercell, which can make its energy far too high. In a supercell of 64 atoms that repeats every 12.7 Å, the calculation gave 0.20 eV for the vacancy, against fcc Pb (space group Fm-3m). That is after 1.10 eV was taken off, by an estimate, for electrons or holes that crowd the bands. The vacancy is set against the supercell relaxed without it, which lies 0.03 eV under the undistorted crystal. A lone vacancy's energy in this crystal may be very different, so nothing here counts as a value. A learned potential (PET-OMat) gave DFT its first guess. A further starting structure for DFT had a new bond between two of the vacancy's anions. That gave the lowest form, though those anions moved apart again. Its lead over the other forms may include the crystal's own gain."]}, "run_times": {"this_property": ["The learned potential PET-OMat, relaxations of a supercell with a vacancy (63 atoms, 1 defect position): 29 s on 16 vCPUs (Intel Xeon).", "r²SCAN+rVV10 relaxation in a fixed cell, 3 runs (4 k-points): from 28 s (63 atoms, 4 steps) to 72 s (63 atoms, 11 steps) on 16 vCPUs (AMD EPYC), summing to 2.4 min.", "r²SCAN+rVV10 single point, 7 runs: from 24 s (63 atoms, 3×3×3 k-mesh) to 2.3 min (64 atoms, 3×3×3 k-mesh) on 16 vCPUs (AMD EPYC), summing to 7.1 min.", "r²SCAN+rVV10 single point, 3 runs: from 4 s (8 atoms, 32 k-points) to 43 s (63 atoms, 4 k-points) on 4 vCPUs (AMD EPYC), summing to 57 s.", "Together these used 2.7 vCPU-hours.", "Its runs, timed or not, include those on the perfect crystal, but not any shared ones behind its element's energy."]}}